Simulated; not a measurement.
{"formula": "AuVO4", "space_group": "Cc", "property": "spin–orbit splittings at the band edges", "method": {"name": "r²SCAN with spin–orbit coupling", "program": "dft", "known_error": "In our tests on 11 semiconductors with no atom heavier than tellurium, r²SCAN's split-off energies were typically 5% under the measured ones (in Carrier and Wei, arXiv:cond-mat/0403409), while its gaps are usually too narrow, and its spin splittings have had only one test against measurement (Sakano et al., arXiv:1205.3005)."}, "notes": ["The bands, and so the gap, were made self-consistent with spin–orbit coupling, with no atom moved.", "Coordinates of k are in the reciprocal axes of the conventional cell.", "The remaining notes are on the crystal's structure and ground state.", "In our tests on compounds of Rh, Ir, Pd, Pt or Au with oxygen or a halogen, the gap in r²SCAN+rVV10 was typically 30 to 50% narrower than HSE06's, which may itself be too wide.", "With spin–orbit coupling a gap in r²SCAN+rVV10 is usually too narrow, so it needn't be nearer the real one than the gap without."], "values": {"r²SCAN_gap_without_the_coupling_eV": 1.84, "r²SCAN_gap_with_the_coupling_eV": 1.71, "valence_top_at": "near k = (0, 0.42, 0)", "conduction_bottom_at": "near k = (0.46, 0.96, −0.33)", "valence_spin_splitting_meV": 210, "conduction_spin_splitting_meV": 43}, "structure": {"cell": {"a": 5.726, "b": 10.612, "c": 6.182, "beta": 106.97}, "sites": [["Au", "4a", 0, 0.1321, 0], ["V", "4a", 0.0937, 0.3377, 0.6253], ["O", "4a", 0.1041, 0.1894, 0.7401], ["O", "4a", 0.147, 0.3222, 0.3639], ["O", "4a", 0.3435, 0.0819, 0.1454], ["O", "4a", 0.3622, 0.4174, 0.7546]], "relaxed_in": "r²SCAN+rVV10", "starting_structure": "a calculated one from the Alexandria database"}, "ground_state": {"method": "r²SCAN+rVV10", "program": "dft", "energy_above_hull_meV_per_atom": 137, "magnetic_order": "none"}, "notes_on_the_results": {"notes": ["Without the coupling, neither edge is a threefold level that lies clear of the other bands, so no split-off energy is given.", "Spins at the valence edge: the band's two branches lie 205 meV apart, with their spins roughly along [1 0 3]. The edge is a valley away from the k-points at which time reversal makes them meet, so it has no linear coefficient. Of such points the band comes nearest to the edge at Γ, 73 meV lower, near which its branches part by 2αk, with α of 0.66 eV Å along [0 1 0], 0.25 roughly along [1 0 2], and next to nothing at right angles to both.", "Spins at the conduction edge: the band's two branches lie 43 meV apart, with their spins roughly along [0 1 0]. The edge is a valley away from the k-points at which time reversal makes them meet, so it has no linear coefficient. Of such points the band comes nearest to the edge at the zone-boundary point k = (0.5, 0.5, −0.5), 30 meV higher, near which its branches part by 2αk, with α of 0.14 eV Å roughly along [3 −1 −2] and next to nothing across it."]}, "run_times": {"this_property": ["r²SCAN single point, 2 runs (12 atoms): 10 s (60 k-points) and 29 s (240 k-points) on 4 vCPUs (AMD EPYC).", "r²SCAN single point with band energies (12 atoms, 60 k-points, bands at 94 k-points): 11 s on 16 vCPUs (AMD EPYC).", "r²SCAN single point with band energies (12 atoms, 60 k-points, bands at 44 k-points): 15 s on 4 vCPUs (AMD EPYC).", "r²SCAN+SOC single point with band energies (12 atoms, 60 k-points, with a search for the band edges over many further k-points): 30 s on 16 vCPUs (AMD EPYC).", "Together these used 15 vCPU-minutes."]}}